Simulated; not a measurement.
{"formula": "KMnCl3", "space_group": "P4/mbm", "property": "refractive index and optical absorption", "method": {"name": "r²SCAN+U by independent particles, moved to HSE06's gap, without excitons, local fields, phonons or spin–orbit coupling", "program": "dft", "known_error": "We have no test on magnets, and in our tests on 54 other crystals with direct gaps over 1.2 eV, it missed the refractive index measured below the gap by 3% on average."}, "notes": ["In a magnet one shift for all transitions is crude, and those within an ion's own shell, which colour many such crystals, are missing.", "The onsets share the error of HSE06's gap. We have no test on such salts of divalent manganese, and in our tests on ten ionic halides without moments, to which it gave 4 to 6 eV, HSE06 was 1.1 to 2.6 eV narrower than the measured band gap.", "The remaining notes are on the crystal's structure and ground state.", "In our tests on five chlorides and bromides, the gap in r²SCAN with a U was up to 1.5 eV too narrow.", "r²SCAN+U can choose the wrong magnetic order, or give one to a crystal that really has none."], "caution": "The crystal's structure or ground state is in some doubt; see the notes after the results.", "values": {"refractive_index_at_long_wavelengths": 1.72, "electronic_permittivity": 2.97, "refractive_index_at_589_nm": 1.75, "birefringence_at_long_wavelengths": 0.003, "birefringence_at_589_nm": 0.003, "abbe_number": 39, "onset_of_direct_absorption_at_1_per_μm_eV": 5.7, "onset_above_band_gap_eV": 0.22, "onset_of_direct_absorption_at_10_per_μm_eV": 5.87, "direct_absorption_at_589_nm_per_μm": 0, "efficiency_of_an_ideal_solar_cell_0.5_μm_thick_by_direct_absorption_percent": 0.0}, "structure": {"cell": {"a": 6.979, "c": 5.142}, "sites": [["K", "2c", 0, 0.5, 0.5], ["Mn", "2a", 0, 0, 0], ["Cl", "2b", 0, 0, 0.5], ["Cl", "4g", 0.1939, 0.6939, 0]], "relaxed_in": "r²SCAN+U (U = 1.7 eV on Mn)", "starting_structure": "a calculated one from the Materials Cloud three-dimensional crystals database, as copied in the data set Massive Atomic Diversity"}, "ground_state": {"method": "r²SCAN+U", "program": "dft", "energy_above_hull_meV_per_atom": 10, "magnetic_order": "antiferromagnetic"}, "notes_on_the_results": {"notes": ["Every transition is moved up by 0.90 eV, which makes the least direct gap 5.55 eV, as in HSE06. The band gap in HSE06 is 5.48 eV, and without phonons nothing is absorbed between the two.", "The transition across r²SCAN+U's least direct gap is forbidden or nearly so: its Kane energy 2|p|²/m is under 0.01 eV. The first transition at that point whose mean Kane energy is 1 eV or more lies 0.96 eV higher.", "Some polarisation reaches 1 per μm at 5.67 eV, and at 5.84 eV all of them do, a spread of 0.18 eV. By axis, it is first reached at 5.67 eV across c and 5.84 eV along c.", "Up to 13 eV, the mean ε₂, smoothed, has peaks of 1.3 at 6.0 eV, 3.3 at 6.7 eV and 3.9 at 10.3 eV.", "The remaining notes are on the crystal's structure and ground state.", "The crystal lies 10 meV per atom above another structure of this formula, one from the Materials Project in space group Pnma."]}, "run_times": {"this_property": ["HSE06 single point with band energies (20 atoms, 18 k-points, bands at 5 k-points, spin-polarised): 35 s on 16 vCPUs (AMD EPYC).", "r²SCAN+U single point with independent-particle optics, 2 runs (20 atoms, 72 k-points, spin-polarised): 34 s (1 k-point for the optics, 72 empty bands) and 8.3 min (111 empty bands) on 16 vCPUs (AMD EPYC).", "Together these used 2.5 vCPU-hours."]}}